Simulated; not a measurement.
{"formula": "PrCuIn", "space_group": "P-62m", "property": "Bader charges", "method": {"name": "r²SCAN, with Bader's analysis of the density", "program": "our DFT code", "known_error": "In our tests on ten compounds of lanthanides with 4f in the core, our DFT code's charge on the lanthanide was 0.03 to 0.08 e higher than VASP's, and no other element's differed by more."}, "notes": ["Sites are numbered by element in the order of the structure's list, and are given only where an element's atoms differ by 0.05 e or more.", "A Bader charge is not an oxidation state: in a salt it's usually smaller, and in an alloy it also counts how the atoms share the space.", "Our own script averages the atoms' charges, and gives any maximum of the density on a bond between two like atoms of a non-metal or metalloid to those atoms.", "Electrons between the atoms, as in an electride, count as an atom's unless the density has a maximum there.", "The remaining notes are on the crystal's structure and ground state.", "Pr is calculated as trivalent, with its 4f electrons held in the core, so their moment and levels are left out. Its PAW file is pslibrary's, regenerated with an added f projector that was set by agreement with VASP."], "values": {"mean_charges_e": {"Pr": 1.35, "Cu": -0.88, "In": -0.47}, "charges_of_unlike_sites_e": {"Cu1": -0.68, "Cu2": -0.99}, "mean_basin_volumes_Å3": {"Pr": 22.3, "Cu": 20.5, "In": 25.7}}, "structure": {"cell": {"a": 7.534, "c": 4.183}, "sites": [["Pr", "3f", 0.4144, 0, 0], ["Cu", "1a", 0, 0, 0], ["Cu", "2d", "1/3", "2/3", 0.5], ["In", "3g", 0.7558, 0, 0.5]], "relaxed_in": "r²SCAN", "starting_structure": "a calculated one from the Materials Project"}, "ground_state": {"method": "r²SCAN", "program": "our DFT code", "energy_above_hull_meV_per_atom": 0, "magnetic_order_without_4f_moments": "none"}, "run_times": {"this_property": ["Our DFT code, r²SCAN single point with Bader charges (9 atoms, 588 k-points): 93 s on 4 vCPUs (AMD EPYC)."]}}